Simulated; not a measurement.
{"formula": "HfPd2Pt5", "space_group": "Fmmm", "property": "relaxed structure and formation energy", "method": {"name": "r²SCAN", "program": "our DFT code", "known_error": "On alloys and other crystals with few anions or none in our tests, it missed measured formation enthalpies by 0.05 eV per atom and volumes by 1.5% on average. Its competing phases and elements may have used any of our builds. Put on one zero, their energies agreed within 0.13 meV per atom in nine of ten, but about one magnetic run in fifty ended in another state."}, "notes": ["A learned potential took the relaxation's first steps, and DFT finished it. No distortion of lower symmetry was looked for, except any that an order of spins or orbitals brings, so the crystal may be unstable against one.", "The values with spin–orbit coupling rest on a further run, with no atom moved. All the others leave it out. In our tests on six compounds, our DFT code and VASP differed by 0.01 eV per atom on average in the coupling's effect on the formation energy.", "The hull is built from a list of measured and predicted phases of these elements, in the same method. Most of those were relaxed by a learned potential and then loosely by DFT, which in a few left the potential's cell as it was.", "In our tests the cohesive energies of 22 transition metals missed by 0.4 eV per atom on average, and a compound carries its elements' errors in proportion.", "The states at the Fermi level are averaged over about 0.1 eV.", "A label such as Pt1 counts that element's sites, in the structure's order.", "The formation energy is relative to hcp Hf, fcc Pd (ferromagnetic in r²SCAN, unlike the real metal; the moments lower that metal by about 10 meV per Pd atom) and fcc Pt.", "Our list of phases has no other structure of this formula, so none was compared."], "values": {"formation_energy_eV_per_atom": -0.573, "energy_above_hull_meV_per_atom": 29, "cohesive_energy_eV_per_atom": 5.94, "band_gap_eV": 0.0, "states_at_fermi_level_per_eV_per_atom": 0.87, "unenhanced_sommerfeld_coefficient_mJ_per_K2_per_mol_of_atoms": 2.04, "density_g_per_cm3": 18.16, "volume_Å3_per_atom": 15.62, "magnetic_order": "none", "formation_energy_with_spin_orbit_eV_per_atom": -0.558, "band_gap_with_spin_orbit_eV": 0.0, "states_at_fermi_level_with_spin_orbit_per_eV_per_atom": 0.84, "dimensions_of_bonding": 3, "is_polar": false, "nearest_neighbours_Å": {"Pd–Pt": 2.79, "Hf–Pt": 2.8}, "neighbours": {"Hf": "10 Pt at 2.80 Å and 2 Pd at 2.84 Å [cuboctahedron]", "Pd": "9 Pt (4 at 2.79 and 5 at 2.81 Å), 2 Pd at 2.80 Å and 1 Hf at 2.84 Å [cuboctahedron]", "Pt1": "2 Hf at 2.80 Å, 8 Pt at 2.80 Å and 2 Pd at 2.81 Å [cuboctahedron]", "Pt2": "4 Pd (2 at 2.79 and 2 at 2.81 Å), 6 Pt (4 at 2.80, 1 at 2.82 and 1 at 2.83 Å) and 2 Hf at 2.80 Å [cuboctahedron]"}, "lowest_mixture_of_other_formulas": [{"formula": "HfPdPt6", "space_group": "P4/mmm", "share_of_atoms": 0.667, "formation_energy_eV_per_atom": -0.613, "structure_is_from": "Alexandria"}, {"formula": "HfPd4Pt3", "space_group": "Immm", "share_of_atoms": 0.333, "formation_energy_eV_per_atom": -0.582, "structure_is_by_analogy": true}], "energy_above_that_mixture_meV_per_atom": 29}, "structure": {"cell": {"a": 5.598, "b": 7.907, "c": 11.294}, "sites": [["Hf", "4a", 0, 0, 0], ["Pd", "8i", 0, 0, 0.2514], ["Pt", "4b", 0, 0, 0.5], ["Pt", "16j", 0.25, 0.25, 0.1252]], "relaxed_in": "r²SCAN", "before_relaxation": {"source": "a calculated one from the Alexandria database", "space_group": "Fmmm", "cell": {"a": 5.639, "b": 7.957, "c": 11.391}, "sites": [["Hf", "4a", 0, 0, 0], ["Pd", "8i", 0, 0, 0.2513], ["Pt", "4b", 0, 0, 0.5], ["Pt", "16j", 0.25, 0.25, 0.1249]]}}, "notes_on_the_results": {"notes": ["No lower state came from starting with parallel or opposed spins."]}, "run_times": {"relaxation_and_ground_state": ["The learned potential PET-MAD, first guess at the structure, which DFT may not use (8 atoms): 16 s on 4 vCPUs (AMD EPYC).", "Our DFT code, r²SCAN single point, 16 runs (8 atoms): from 10 s (320 k-points, light settings) to 33 s (320 k-points, spin-polarised, light settings) on 4 vCPUs (AMD EPYC), summing to 5.4 min.", "Our DFT code, r²SCAN single point, 3 runs (spin-polarised, light settings): from 11 s (8 atoms, 320 k-points) to 16 s (16 atoms, 180 k-points) on 16 vCPUs (AMD EPYC), summing to 42 s.", "Our DFT code, r²SCAN relaxation (8 atoms, 320 k-points, 4 steps): 10 s on 16 vCPUs (AMD EPYC).", "Our DFT code, r²SCAN single point with band energies (8 atoms, 384 k-points, bands at 298 k-points): 21 s on 16 vCPUs (AMD EPYC).", "Our DFT code, r²SCAN single point with density of states (8 atoms, 189 k-points, 1,512-point k-mesh for the density of states): 12 s on 16 vCPUs (AMD EPYC).", "Our DFT code, r²SCAN+SOC single point with density of states (8 atoms, 189 k-points, 1,512-point k-mesh for the density of states): 35 s on 16 vCPUs (AMD EPYC).", "Together these used 55 vCPU-minutes."]}}